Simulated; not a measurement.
{"formula": "Ca4SiBi", "space_group": "C2/c", "property": "electric field gradients and quadrupole couplings", "method": {"name": "r²SCAN", "program": "dft", "known_error": "In our tests on 74 crystals, none a known magnet or with a U, 83 quadrupole couplings lay typically 10% from the measured ones, but small ones can be far off, and in four salts with nearly degenerate d orbitals Fe's Mössbauer splittings were mostly 1.6 to 3 times too large."}, "notes": ["The gradients are for atoms at rest. Vzz is the tensor's principal value of largest size. A coupling is the size of eQVzz/h, for the isotope's tabulated quadrupole moment Q (Stone, IAEA, INDC(NDS)-0833, 2021, and for Bi arXiv:2503.19488). A site's number counts its element's sites in the structure's order. The gradients are calculated with harder PAW data than usual, which can change the gradients at elements other than Bi by about a tenth.", "Spin–orbit coupling is left out, which can move the gradients at and beside Bi. In our tests it moved some heavy elements' by next to nothing, and Bi's in Bi₂Se₃ by over half.", "The gradients are those of the magnetic state, whose order, uneven filling of the orbitals or slight distortion can give a site a gradient or an asymmetry that the structure's symmetry forbids. Where it makes a site's atoms differ, the largest is given. An NQR line leaves out the hyperfine field of that order, which would split it."], "caution": "Some of these results are doubtful; see the notes after them.", "values": {"sites": {"Ca1": {"Vzz_1e21_V_per_m2": 1.68, "asymmetry": 0.71, "isotope": "43Ca", "quadrupole_coupling_size_MHz": 1.66, "highest_NQR_line_MHz": 0.336}, "Ca2": {"Vzz_1e21_V_per_m2": -2.44, "asymmetry": 0.64, "isotope": "43Ca", "quadrupole_coupling_size_MHz": 2.41, "highest_NQR_line_MHz": 0.494}, "Si": {"Vzz_1e21_V_per_m2": 4.84, "asymmetry": 0.19}, "Bi": {"Vzz_1e21_V_per_m2": 20.0, "asymmetry": 0.42, "Vzz_axis": "at 55° to its shortest bond (to Ca)", "isotope": "209Bi", "quadrupole_coupling_size_MHz": 204, "highest_NQR_line_MHz": 33.5}}}, "structure": {"cell": {"a": 9.57, "b": 13.833, "c": 6.751, "beta": 120.89}, "sites": [["Ca", "8f", 0.1141, 0.1731, 0.0916], ["Ca", "8f", 0.2109, 0.4352, 0.2946], ["Si", "4e", 0, 0.9986, 0.25], ["Bi", "4e", 0, 0.6353, 0.25]], "relaxed_in": "r²SCAN", "starting_structure": "a calculated one from the Alexandria database"}, "ground_state": {"method": "r²SCAN", "program": "dft", "energy_above_hull_meV_per_atom": 93, "magnetic_order": "ferromagnetic"}, "notes_on_the_results": {"notes": ["At Bi, a coarser mesh of k-points changes the gradient by 7%.", "By Löwdin's projections, Bi's p orbital along the axis of Vzz holds 1.38 electrons, and the two across it 1.42 each on average. These counts move charge from anions to cations, so they compare only between sites with like neighbours, and to about 0.03 electron. In our tests an imbalance of under 0.2 electron followed the gradient poorly.", "At Ca1, Ca2 and Si, a coarser mesh of k-points may change the gradient by up to a quarter, or by 0.04 × 10²¹ V/m² where it is small.", "The remaining notes are on the crystal's structure and ground state.", "DFT often gives a metal weak moments that the real one lacks, so this one's may not be real."]}, "run_times": {"this_property": ["r²SCAN single point with electric field gradients, 2 runs (12 atoms, spin-polarised, 800 eV cutoff): 7.5 min (480 k-points) and 8.4 min (240 k-points) on 16 vCPUs (Intel Xeon).", "r²SCAN single point (12 atoms, 240 k-points, spin-polarised): 2.6 min on 16 vCPUs (Intel Xeon).", "Together these used 4.9 vCPU-hours."]}}